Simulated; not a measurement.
{"formula": "Bi4O3(BO3)2", "space_group": "P2_1/c", "property": "the electronic and static permittivities, Born charges and optical vibrations at Γ", "method": {"name": "the dielectric response, starting from the crystal as relaxed in revPBE+D3", "program": "our DFT code", "run_in": "revPBE+D3", "as_run": ["Our DFT code calculated the response to a field and the vibrations at Γ by perturbation theory in revPBE+D3, for the relaxed crystal. The k-mesh may be coarse for the vibrations. It wasn't refined further, since a small error in their forces would change the static permittivity by under 4%."], "by_quantity": ["birefringence: revPBE+D3, of the electrons alone, at long wavelengths; in size", "refractive index: revPBE+D3, of the electrons alone, at long wavelengths"], "in_general": "Perturbation theory gives the electronic permittivity and, except in most magnets, the Born charges. Where it can't take the ground state's functional, another stands in. Harmonic vibrations give the ions' part. Against measurements, r²SCAN's electronic permittivity was typically 5% off (HSE06's 2%), at worst 31% high or 66% low, and the top frequency 3%. Across 120 crystals, r²SCAN's static permittivity was typically 4% off below 20, and 21% above. Our DFT code gives the electrons' response and force constants. A repeat uses VASP. Our own scripts take slopes where runs give only forces or Berry phases, impose symmetry and sum rules, find the modes, and apply Gonze and Lee's formulas."}, "notes": ["Our DFT code calculated the response to a field and the vibrations at Γ by perturbation theory in revPBE+D3, for the relaxed crystal. The k-mesh may be coarse for the vibrations. It wasn't refined further, since a small error in their forces would change the static permittivity by under 4%."], "structure": {"cell": {"a": 11.232, "b": 6.552, "c": 11.157, "beta": 90.26}, "sites": [["Bi", "4e", -0.0004, 0.0692, 0.1602], ["Bi", "4e", 0.155, 0.5527, 0.0178], ["Bi", "4e", 0.3051, 0.0405, 0.9939], ["Bi", "4e", 0.4905, 0.0188, 0.3467], ["B", "4e", 0.249, 0.2341, 0.7657], ["B", "4e", 0.2758, 0.7523, 0.246], ["O", "4e", 0.0029, 0.593, 0.888], ["O", "4e", 0.1145, 0.6066, 0.5059], ["O", "4e", 0.1633, 0.6781, 0.2213], ["O", "4e", 0.1735, 0.2265, 0.8655], ["O", "4e", 0.2091, 0.1859, 0.1581], ["O", "4e", 0.3118, 0.6996, 0.8616], ["O", "4e", 0.3554, 0.7255, 0.6504], ["O", "4e", 0.3631, 0.1615, 0.7826], ["O", "4e", 0.4243, 0.1641, 0.5147]], "relaxed_in": "revPBE+D3", "starting_structure": "a measured one from the Crystallography Open Database"}, "values": {"electronic_permittivity": 5.5, "static_permittivity": 34.5, "refractive_index": 2.345, "birefringence": 0.045, "lowest_optical_vibration_at_Γ_in_cm⁻¹": 40, "highest_vibration_at_Γ_without_the_longitudinal_shift_in_cm⁻¹": 1273, "highest_vibration_at_Γ_with_the_longitudinal_shift_in_cm⁻¹": 1283}, "notes_on_the_results": {"notes": ["Electronic permittivity ε∞, with the ions held: 5.37 along b, and from 5.55 to 5.58 in the plane of a and c, with a mean of 5.50. Well below the gap and above the vibrations, the mean gives a refractive index of 2.345, and the birefringence is 0.045.", "Born charges in e, as means over directions, with their range over an element's sites: Bi +4.38 to +4.79, B +2.21 to +2.25, O −2.74 to −2.36.", "Static permittivity, with the ions free and the cell held: 48.1 along b, and from 22.2 to 33.1 in the plane of a and c, with a mean of 34.5. Of the 29.0 that the ions add to the mean, 4.28 comes from the vibration at 85 cm⁻¹ (kinetic energy 76% Bi and 22% O), 3.47 from that at 160 cm⁻¹ (68% O and 22% Bi) and 3.27 from that at 132 cm⁻¹ (75% O and 15% Bi). The lowest vibration that adds 0.1 or more is at 40 cm⁻¹ (92% Bi), and adds 0.67. The polar vibrations' mean frequency, weighted by what each adds and taken over inverse squares, is 102 cm⁻¹.", "Optical vibrations at Γ, without the longitudinal shift, run from 40 to 1273 cm⁻¹, and number 177. The lowest one's kinetic energy is 92% Bi, and the highest one's 74% B and 26% O. With the field that a long polar wave brings, the highest frequency in any direction is 1283 cm⁻¹."]}, "run_times": {"this_calculation": ["Our DFT code, revPBE+D3 DFPT Γ-point phonons, permittivity and Born charges with their ground state (60 atoms, 24 k-points, further k-points of its own for the field's response): 5.9 min on 16 vCPUs (AMD EPYC)."]}}